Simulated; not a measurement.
{"formula": "Mg2GeSe4", "space_group": "Pnma", "property": "point defect", "of": {"defect": "Li on Mg's site", "site": ["Mg", "4c", 0.2312, 0.25, 0.4968]}, "method": {"name": "DD-RSH-CAM supercell at one k-point, with the atoms held where r²SCAN left them after a search in PBEsol, and corrected for its size", "program": "VASP 6.6.1, with our DFT code for the band gap and the permittivities, and pydefect 0.10.1 for the correction", "known_error": "Four deep acceptors' levels were 0.4 to 1.2 eV deeper than measured."}, "notes": ["VASP then ran DD-RSH-CAM on four of the defect's structures and on the perfect cell, with the atoms held. Those are the states that were stable in r²SCAN or might become so, and the hybrid hasn't tested any other charge. The valence-band top is the perfect cell's highest level, moved by r²SCAN's step from its k-point to the true top, and the gap of 2.9 eV is DD-RSH-CAM's by our DFT code. DD-RSH-CAM's share of exact exchange falls from 100% at short range to 17% at long range, which is the inverse of the crystal's electronic permittivity, and is half way between at 0.4 Å.", "This Li has no valence electron left to give once the defect's charge is −1, so at +1 the further holes are on the host's atoms. Only the nearest neighbours are listed, so longer bonds may be left out.", "The remaining notes are on the crystal's structure and ground state.", "The gap in r²SCAN is typically 20 to 30% too narrow, by our tests."], "caution": "The crystal's structure or ground state is in some doubt; see the notes after the results.", "values": {"host_band_gap_eV": 2.93, "stable_charges": [1, -1], "transition_levels": [{"charges": "+1/-1", "above_valence_band_eV": 0.74, "below_conduction_band_eV": 2.19}]}, "structure": {"cell": {"a": 13.503, "b": 7.856, "c": 6.341}, "sites": [["Mg", "4a", 0, 0, 0], ["Mg", "4c", 0.2312, 0.25, 0.4968], ["Ge", "4c", 0.4116, 0.25, 0.9108], ["Se", "4c", 0.0709, 0.25, 0.748], ["Se", "4c", 0.4073, 0.25, 0.2787], ["Se", "8d", 0.168, 0.5157, 0.2458]], "relaxed_in": "r²SCAN", "starting_structure": "a calculated one from the Materials Project"}, "ground_state": {"method": "r²SCAN", "program": "our DFT code", "energy_above_hull_meV_per_atom": 0, "magnetic_order": "none"}, "notes_on_the_results": {"notes": ["Charges from +3 to −1 were calculated, in a supercell of 56 atoms whose images lie 10.1 Å apart. There, at one mean-value k-point, away from Γ, VASP relaxed 15 defect structures with PBEsol, and then, with r²SCAN, the best at each charge that the defect held. A relaxation stops, often at its first step in the second functional, once it is predicted to gain under 4 meV more in the first or 8 meV in the second, and that gain is counted. One that runs out of steps may have up to 50 meV left. The size correction (after Kumagai and Oba) uses a static permittivity of 9.8 to 11.5 by axis. Of two sites it is on the one that is lowest at a charge of −1, by 0.16 eV in PBEsol. Its other charges were started only there, and on another site its levels may differ.", "As the Fermi level rises through the gap, the defect's charge goes from +1 to −1. (+1/−1) lies 0.74 eV above the valence-band top and 2.19 eV below the conduction-band bottom. It takes more than one electron at once (negative U), and there the charge 0 lies 0.25 eV higher.", "Counting from the valence-band top, the study from r²SCAN's energies, in HSE06's gap of 2.4 eV, has (+1/0) at 0.32 eV; (0/−1) at 0.40 eV. That puts (+1/0) 2.10 eV and (0/−1) 2.03 eV below HSE06's conduction-band bottom. That study's energy at a charge of 0 isn't plain r²SCAN's, whose self-interaction tends to spread a carrier. The trapped hole's energy is taken from its orbital, as calculated in the same structure without that carrier.", "At a charge of −1, it has 6 Se at 2.65 to 2.85 Å, where Mg had 6 Se at 2.69 to 2.78 Å. At a charge of +1, it has 6 Se at 2.49 to 2.95 Å, where Mg had 6 Se at 2.69 to 2.78 Å, and lies 0.5 Å off the site, and 2 Se atoms have moved 0.8 to 0.9 Å off their sites, and two Se have formed a bond of 2.38 Å.", "With self-interaction taken out, the study in r²SCAN traps a hole 0.40 eV from the valence-band top, at a charge of 0. Methods can differ by half an eV or more on such a carrier, even on one structure.", "The remaining notes are on the crystal's structure and ground state.", "Learned potentials relaxed some other structures of this formula and put them higher, and DFT didn't calculate them, so one may still be lower."]}, "run_times": {"this_property": ["Our DFT code, r²SCAN DFPT permittivity and Born charges with their ground state (28 atoms, 24 k-points, further k-points of its own for the field's response): 1.8 min on 16 vCPUs (AMD EPYC).", "Our DFT code, RPA@r²SCAN dielectric matrix at one q-point with its ground state (28 atoms, 2 k-points, 2,806 empty bands, 100 eV screening cutoff): 2.4 min on 16 vCPUs (AMD EPYC).", "Our DFT code, DD-RSH-CAM single point (28 atoms, 18 k-points): 1.9 min on 32 vCPUs (AMD EPYC).", "Our DFT code, DD-RSH-CAM's screened stand-in single point with band energies (28 atoms, 18 k-points, bands at 1 k-point): 5.2 min on 32 vCPUs (AMD EPYC).", "Our DFT code, r²SCAN single point (28 atoms, 18 k-points): 24 s on 4 vCPUs (AMD EPYC).", "Our DFT code, HSE06 single point with band energies (28 atoms, 18 k-points, bands at 1 k-point): 2.7 min on 32 vCPUs (AMD EPYC).", "Our DFT code, r²SCAN single point with band energies (28 atoms, 32 k-points, bands at 4 k-points): 13 s on 16 vCPUs (AMD EPYC).", "Our DFT code, r²SCAN DFPT Γ-point phonons, permittivity and Born charges with their ground state (28 atoms, 24 k-points, further k-points of its own for the field's response): 5.5 min on 16 vCPUs (AMD EPYC).", "pydefect, finite-size charge corrections, 25 runs: 2 to 4 s each on 4 vCPUs, summing to 73 s.", "Its runs, timed or not, include those on the perfect crystal, and the semilocal search for the defect's structures."]}}